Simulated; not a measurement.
{"material": "amorphous SiO₂/largely crystalline HfO₂ with an oxide layer of 75% Ta and 25% Pm", "family": "dipole layers between amorphous silica and largely crystalline hafnia", "design": {"dopant": "Pm", "codopant": "Ta", "share": 75}, "added_cations_1e14_per_cm2": {"Pm": 1.81, "Ta": 5.44}, "method": "Learned potentials made this structure. NEP89 quenched the two films, and PET-MAD relaxed them, and then, with every mass set to 25 u, melted the middle of the stack at 5000 K, held it at 3200 K for 4.5 ps, cooled it to 1400 K in 9 ps and then to 100 K, and relaxed it. r²SCAN in our DFT code at 500 eV (PAW, Γ point, dipole correction) then relaxed it for up to 12 steps, towards 0.12 eV/Å. Atoms tagged 0 stayed where the potentials put them, and those tagged 2 moved as one body. The undoped stacks' and crystalline oxides' values were calculated beforehand in our DFT code, with the same PAW files. A threshold shift is the vacuum step of a blank, which is the same stack with a layer of HfO₂, less this stack's. The learned potential is poor for open 4f shells, so it melted La in place of Pm, and only the DFT relaxation tells the two apart. There Pm is trivalent, with its 4f electrons held in the core, so their levels are left out of the gap.", "check_against_measurements": "This method missed its check: for six elements, differences between mean shifts were 0.32 V off, where 0.25 was allowed and predicting no change gives 0.44. That supports a large change's direction, and not its size. The other quantities are unchecked. No measured shift was compared for Pm.", "limits": "There is no silicon channel, gate metal or fixed charge, and the layer was put at the interface by hand. The potentials have no explicit long-range electrostatics. PET-MAD's energies favour large dipoles more than r²SCAN's do, so it probably exaggerates differences between layers. The slab's free faces can set its gap. The melt's height is fixed by an assumed volume for each oxide, which the added thickness mostly repeats.", "note": "This is one small glass. Its step scatters from glass to glass by 0.6 to 1.2 V, depending on the layer, so only the mean of many is a prediction. A state's shares are as our DFT code divides it among the atoms, and another division would give other shares.", "caution": "Some of these results are doubtful; see the notes after them.", "zero_of_the_shifts": "The blank only adds HfO₂ to HfO₂, which should shift nothing, yet its vacuum step lies 0.26 ± 0.05 V from that of the stack with no layer, for an unknown cause. So the zero of these shifts is unsure by about that much, and those from the blank were mostly more negative than the measured ones. This layer's mean shift is negative from the blank and positive from the stack with no layer, so the calculation doesn't show which way it moves a threshold.", "threshold_shift_of_all_cells_V": {"mean": -0.23, "standard_error": 0.068, "cells": 128, "mean_from_the_stack_with_no_layer": 0.035}, "r2SCAN": {"vacuum_step_hafnia_less_silica_eV": -0.847, "slab_gap_eV": 3.342, "highest_filled_state_shares": {"Si": 0.0, "O": 0.93, "Hf": 0.07, "Ta": 0.0, "Pm": 0.0}, "lowest_empty_state_shares": {"Si": 0.02, "O": 0.34, "Hf": 0.01, "Ta": 0.63, "Pm": 0.0}, "threshold_shift_V": -0.557, "largest_force_left_eV_per_angstrom": 0.5, "dopants": {"Pm": {"effective_coordination_number": 5.35, "oxygen_bond_angstrom": 2.381, "share_of_its_oxygens_on_Si": 0.33, "share_of_its_oxygens_on_Hf": 0.33}, "Ta": {"effective_coordination_number": 4.36, "oxygen_bond_angstrom": 1.889, "share_of_its_oxygens_on_Si": 0.29, "share_of_its_oxygens_on_Hf": 0.46}}, "Si_O_Si_bridges": 43, "oxygens_on_one_Si": 10, "O_O_bonds": 0}, "structure_from_the_learned_potentials": {"cell_angstrom": [10.5, 10.5, 29.0], "elements": "Si O Si O O Si Si O Si O O O O Si O Si O O O O Si O Si O O Si Si Si O O O O Si O O Si O O O Si O O O Si O Si O O O O O O O Si Si O O O O O O O Si Si Si O Si O O Si O O O Hf O O O Hf Hf O Hf O O O O O O O O O O Hf O O O Hf O O O Hf O O O O O Hf O O O Hf O Hf O Hf Hf O Hf O O O O O Hf Hf O Hf Hf O O O Hf O Hf Hf O O Hf O O O Hf O Hf Hf O O Ta Ta O O O Ta Ta O O O Ta O O Pm O Pm O O O O Ta O O O", "tags": "00001100011011111111101000011110101011010100110101001100111000000000110012211121221212212221111111212211222122122122121112221111221221122122211111111111111111111111111111", "positions_angstrom": [[4.75, 7.036, 8.403], [2.42, 5.132, 5.658], [0.911, 1.338, 5.922], [9.968, 1.146, 5.153], [5.938, 10.389, 11.826], [7.408, 5.72, 9.109], [4.015, 5.354, 6.035], [6.361, 6.863, 8.613], [9.177, 10.267, 5.586], [10.162, 8.324, 9.398], [4.035, 2.196, 11.033], [8.077, 5.046, 7.756], [2.252, 3.789, 12.235], [3.461, 0.906, 10.201], [6.783, 4.747, 10.275], [8.985, 7.992, 10.416], [3.165, 4.494, 9.913], [6.803, 8.452, 14.518], [4.368, 0.798, 8.894], [2.115, 8.69, 9.327], [1.755, 4.698, 9.147], [4.184, 5.686, 7.644], [3.064, 8.386, 10.611], [8.884, 2.545, 7.868], [4.571, 6.675, 5.247], [6.017, 2.934, 6.01], [1.333, 4.062, 6.251], [7.327, 0.138, 10.973], [2.446, 7.729, 11.945], [8.385, 6.402, 14.374], [3.561, 9.955, 11.058], [9.097, 10.41, 7.226], [0.717, 3.608, 11.692], [2.568, 8.235, 5.266], [1.888, 1.14, 9.994], [8.727, 3.839, 6.895], [8.25, 0.808, 12.081], [6.904, 1.002, 9.633], [7.56, 3.459, 5.806], [6.835, 6.944, 13.942], [10.188, 4.301, 6.258], [7.14, 3.841, 12.92], [1.618, 2.688, 5.416], [0.97, 7.788, 8.619], [1.337, 6.233, 8.854], [0.492, 0.81, 10.776], [4.386, 8.223, 7.343], [0.276, 2.07, 11.851], [6.209, 0.022, 7.262], [9.806, 0.837, 9.667], [0.701, 8.116, 7.084], [10.209, 9.089, 5.066], [0.622, 4.079, 10.146], [3.609, 3.763, 11.29], [6.171, 10.5, 5.632], [0.667, 1.459, 7.522], [2.651, 7.564, 15.721], [4.799, 4.573, 11.972], [4.205, 7.441, 9.897], [5.818, 1.536, 5.171], [7.659, 10.104, 5.056], [1.819, 3.884, 7.772], [4.148, 8.184, 5.72], [5.887, 1.155, 8.372], [1.2, 8.951, 5.78], [4.926, 4.071, 5.618], [9.696, 1.158, 8.112], [5.078, 9.391, 5.131], [10.146, 4.516, 12.508], [6.424, 4.843, 11.907], [1.77, 10.483, 5.792], [5.759, 2.565, 7.581], [1.162, 9.428, 14.297], [4.379, 2.507, 23.519], [0.378, 9.51, 21.931], [6.851, 4.359, 20.238], [4.671, 3.132, 15.135], [3.041, 0.761, 18.346], [7.045, 7.757, 22.417], [4.385, 0.613, 19.845], [4.381, 6.005, 23.518], [3.236, 0.757, 23.941], [1.062, 7.766, 20.324], [5.678, 7.755, 23.889], [4.141, 2.549, 18.301], [0.381, 6.009, 21.931], [5.629, 9.509, 21.933], [9.845, 1.667, 17.785], [0.426, 4.256, 23.886], [8.155, 2.507, 22.128], [8.157, 6.007, 22.126], [2.89, 4.248, 18.602], [6.69, 7.78, 20.395], [0.408, 10.053, 11.71], [1.588, 4.209, 20.254], [5.552, 6.129, 19.928], [7.208, 2.505, 18.461], [1.518, 2.76, 18.043], [8.485, 4.257, 23.939], [0.341, 5.942, 19.748], [5.626, 2.508, 21.932], [3.237, 7.758, 23.94], [4.018, 8.787, 13.695], [0.815, 6.605, 13.962], [0.376, 2.506, 21.928], [9.63, 2.506, 23.516], [3.234, 4.258, 23.944], [3.187, 1.17, 13.352], [5.676, 4.256, 23.888], [9.633, 9.506, 23.519], [6.845, 0.653, 20.217], [9.63, 6.006, 23.516], [0.429, 0.758, 23.888], [8.107, 4.578, 18.41], [1.794, 4.257, 22.415], [2.907, 9.508, 22.129], [6.066, 9.534, 16.281], [5.629, 6.006, 21.931], [5.186, 7.6, 16.696], [9.583, 3.984, 19.704], [1.922, 6.133, 18.38], [8.487, 0.759, 23.943], [4.381, 9.507, 23.518], [7.044, 0.757, 22.418], [4.324, 9.809, 17.504], [0.384, 9.6, 19.723], [5.549, 9.422, 19.757], [4.28, 7.689, 19.39], [2.904, 2.508, 22.13], [2.908, 6.006, 22.129], [5.654, 2.487, 19.729], [5.677, 0.759, 23.89], [1.793, 0.756, 22.414], [3.125, 7.871, 17.679], [6.967, 4.365, 16.464], [8.156, 9.507, 22.135], [1.795, 7.757, 22.415], [9.475, 9.421, 18.447], [8.486, 7.754, 23.943], [0.428, 7.758, 23.887], [7.043, 4.257, 22.415], [9.59, 4.26, 16.845], [8.202, 0.486, 18.479], [0.205, 2.382, 19.768], [7.891, 9.163, 10.512], [9.527, 7.644, 11.958], [0.072, 2.811, 16.448], [3.089, 2.272, 14.943], [1.68, 0.809, 20.058], [1.604, 3.374, 15.281], [1.93, 9.392, 18.278], [5.574, 5.717, 16.505], [4.614, 10.42, 13.143], [6.767, 6.445, 12.363], [8.53, 6.532, 9.929], [3.929, 5.177, 17.077], [2.209, 8.031, 13.987], [6.782, 9.449, 18.198], [9.204, 6.25, 18.782], [9.742, 0.138, 13.59], [9.562, 0.8, 20.138], [7.043, 2.615, 14.982], [5.722, 6.003, 14.627], [5.472, 0.439, 14.69], [9.634, 2.038, 15.008], [2.767, 1.086, 16.271], [9.755, 6.226, 13.143], [4.339, 4.469, 19.921], [7.492, 0.479, 16.37], [6.535, 5.988, 18.199]]}, "structure_after_r2SCAN": {"cell_angstrom": [10.5, 10.5, 29.0], "elements": "Si O Si O O Si Si O Si O O O O Si O Si O O O O Si O Si O O Si Si Si O O O O Si O O Si O O O Si O O O Si O Si O O O O O O O Si Si O O O O O O O Si Si Si O Si O O Si O O O Hf O O O Hf Hf O Hf O O O O O O O O O O Hf O O O Hf O O O Hf O O O O O Hf O O O Hf O Hf O Hf Hf O Hf O O O O O Hf Hf O Hf Hf O O O Hf O Hf Hf O O Hf O O O Hf O Hf Hf O O Ta Ta O O O Ta Ta O O O Ta O O Pm O Pm O O O O Ta O O O", "tags": "00001100011011111111101000011110101011010100110101001100111000000000110012211121221212212221111111212211222122122122121112221111221221122122211111111111111111111111111111", "positions_angstrom": [[4.75, 7.036, 8.403], [2.42, 5.132, 5.658], [0.911, 1.338, 5.922], [9.968, 1.146, 5.153], [5.928, 10.309, 11.51], [7.422, 5.731, 9.058], [4.015, 5.354, 6.035], [6.361, 6.863, 8.613], [9.177, 10.267, 5.586], [10.195, 8.348, 9.4], [4.014, 2.202, 10.841], [8.077, 5.046, 7.756], [2.305, 3.769, 12.154], [3.463, 0.818, 10.181], [6.812, 4.63, 10.087], [9.017, 7.99, 10.395], [3.177, 4.572, 9.867], [6.429, 8.616, 13.68], [4.401, 0.691, 8.887], [2.148, 8.68, 9.256], [1.744, 4.711, 9.138], [4.184, 5.686, 7.644], [3.027, 8.333, 10.57], [8.884, 2.545, 7.868], [4.571, 6.675, 5.247], [6.017, 2.934, 6.01], [1.333, 4.062, 6.251], [7.414, 0.198, 10.932], [2.282, 7.624, 11.818], [8.075, 6.665, 14.209], [3.56, 9.857, 11.044], [9.097, 10.41, 7.226], [0.753, 3.587, 11.677], [2.568, 8.235, 5.266], [1.879, 0.985, 9.987], [8.727, 3.839, 6.895], [8.13, 0.835, 12.232], [6.989, 1.067, 9.583], [7.56, 3.459, 5.806], [6.608, 7.016, 13.454], [10.188, 4.301, 6.258], [7.371, 3.948, 12.699], [1.618, 2.688, 5.416], [0.97, 7.788, 8.619], [1.302, 6.23, 8.833], [0.479, 0.757, 10.792], [4.386, 8.223, 7.343], [0.317, 2.052, 11.802], [6.209, 0.022, 7.262], [9.79, 0.842, 9.675], [0.701, 8.116, 7.084], [10.209, 9.089, 5.066], [0.634, 4.073, 10.134], [3.622, 3.738, 11.177], [6.171, 10.5, 5.632], [0.667, 1.459, 7.522], [2.802, 7.284, 15.412], [4.888, 4.432, 11.857], [4.194, 7.395, 9.898], [5.818, 1.536, 5.171], [7.659, 10.104, 5.056], [1.819, 3.884, 7.772], [4.148, 8.184, 5.72], [5.887, 1.155, 8.372], [1.2, 8.951, 5.78], [4.926, 4.071, 5.618], [9.696, 1.158, 8.112], [5.078, 9.391, 5.131], [10.226, 4.51, 12.53], [6.47, 4.787, 11.684], [1.77, 10.483, 5.792], [5.759, 2.565, 7.581], [1.214, 9.418, 14.303], [4.831, 2.275, 22.999], [0.83, 9.279, 21.41], [7.331, 4.109, 19.68], [5.178, 3.136, 14.929], [3.476, 0.483, 17.962], [7.496, 7.525, 21.896], [4.86, 0.409, 19.421], [4.833, 5.774, 22.998], [3.687, 0.526, 23.421], [1.447, 7.522, 19.809], [6.13, 7.524, 23.368], [4.551, 2.314, 17.823], [0.832, 5.777, 21.41], [6.081, 9.278, 21.412], [10.234, 1.551, 17.307], [0.878, 4.025, 23.365], [8.606, 2.275, 21.607], [8.609, 5.776, 21.605], [3.333, 4.019, 18.164], [7.158, 7.553, 19.844], [0.303, 9.993, 11.705], [2.012, 3.974, 19.766], [6.033, 5.882, 19.392], [7.566, 2.229, 17.822], [1.924, 2.589, 17.584], [8.937, 4.025, 23.418], [0.734, 5.706, 19.251], [6.078, 2.276, 21.412], [3.689, 7.526, 23.42], [3.879, 8.645, 13.515], [0.513, 6.684, 14.043], [0.827, 2.274, 21.408], [10.082, 2.274, 22.995], [3.686, 4.026, 23.423], [3.611, 1.067, 13.103], [6.128, 4.024, 23.368], [10.085, 9.274, 22.999], [7.325, 0.449, 19.724], [10.082, 5.774, 22.996], [0.88, 0.526, 23.367], [8.571, 4.409, 17.824], [2.246, 4.026, 21.894], [3.359, 9.276, 21.608], [6.389, 9.358, 15.859], [6.081, 5.775, 21.411], [5.705, 7.394, 16.176], [10.006, 3.78, 19.167], [2.319, 5.883, 17.942], [8.939, 0.527, 23.423], [4.833, 9.276, 22.997], [7.496, 0.525, 21.897], [4.78, 9.524, 17.192], [0.825, 9.353, 19.209], [6.002, 9.195, 19.242], [4.74, 7.42, 18.94], [3.356, 2.276, 21.61], [3.36, 5.774, 21.608], [6.098, 2.272, 19.21], [6.129, 0.527, 23.37], [2.245, 0.525, 21.893], [3.55, 7.546, 17.254], [7.496, 4.219, 15.784], [8.608, 9.276, 21.614], [2.247, 7.525, 21.894], [9.951, 9.256, 17.881], [8.938, 7.523, 23.422], [0.88, 7.527, 23.366], [7.495, 4.025, 21.894], [10.14, 4.195, 16.335], [8.707, 0.317, 18.061], [0.649, 2.198, 19.274], [8.009, 9.225, 10.514], [9.52, 7.539, 11.914], [0.509, 2.673, 15.968], [3.684, 2.047, 14.737], [2.1, 0.583, 19.569], [2.135, 3.09, 14.92], [2.396, 9.111, 17.856], [5.976, 5.424, 15.906], [4.869, 10.108, 13.014], [6.738, 6.432, 11.94], [8.541, 6.554, 9.856], [4.379, 5.12, 16.771], [2.093, 7.937, 13.833], [7.249, 9.387, 17.68], [9.602, 6.062, 18.264], [9.724, -0.076, 13.678], [9.996, 0.585, 19.652], [7.387, 2.39, 14.396], [5.574, 5.96, 14.106], [5.569, 0.436, 14.586], [9.9, 2.003, 14.592], [3.176, 0.796, 15.956], [9.563, 6.159, 13.14], [4.8, 4.216, 19.461], [8.047, -0.013, 15.445], [6.948, 5.7, 17.623]]}, "notes_on_the_results": {"known_limit": "Where our DFT code holds a lanthanide's 4f shell in the core, it uses pslibrary's PAW files with an added f projector. That projector was set by agreement with VASP, so a repeat in VASP isn't wholly independent. "}, "run_times": ["melt and quench of 2 cells with the learned potential PET-MAD, 64 runs (170 atoms): 2,063 to 6,745 s each on 4 vCPUs (AMD EPYC, Intel Xeon).", "r²SCAN relaxation in our DFT code, 128 runs (170 atoms): 132 to 729 s each on 16 vCPUs (AMD EPYC, Intel Xeon).", "HSE06 single point in our DFT code, 4 runs (170 atoms): 686 to 1,830 s each on 16 vCPUs (AMD EPYC, Intel Xeon)."]}